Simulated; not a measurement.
{"material": "amorphous As₂₉Te₅₆Se₁₅", "nominal_atomic_percent": {"As": 29.0, "Se": 15.0, "Te": 56.0}, "how_its_cells_were_made": "A learned potential (a NEP) cooled 6 melts of about 100 atoms (starting temperature 1200 K) at 0.7 K/ps, under 0.3 GPa, and another, PET-MAD, annealed them. VASP, in r²SCAN+rVV10 without spin, then relaxed each glass's atoms and volume at 0 K. The melts were cooled under a load, which was chosen to bring six trial glasses near their measured densities. So fast a quench leaves more disorder than a real glass has, and the composition may really crystallise or unmix.", "cell": "Number 2 of 6. One cell's values scatter about the glass's.", "atoms_in_the_cell": {"As": 30, "Se": 15, "Te": 57}, "structure": {"method": "A learned potential's quench, last relaxed in r²SCAN+rVV10 by our DFT code.", "cubic_cell_side_angstrom": 15.078, "positions_angstrom": {"As": [[14.56, 13.59, 7.32], [12.71, 1.35, 6.05], [4.64, 0.93, 7.08], [7.96, 7.95, 12.29], [12.23, 0.24, 3.88], [7.3, 2.93, 6.06], [8.34, 14.6, 13.81], [4.0, 8.25, 2.13], [12.34, 11.64, 11.66], [3.98, 12.75, 6.07], [6.13, 10.97, 13.5], [11.88, 11.78, 9.24], [8.29, 9.59, 3.54], [11.4, 14.48, 11.6], [13.57, 3.36, 4.85], [4.11, 2.74, 2.57], [13.85, 5.39, 9.25], [6.03, 14.91, 4.11], [0.55, 7.29, 3.41], [9.85, 7.69, 3.87], [10.57, 2.62, 5.99], [7.96, 1.64, 8.18], [0.06, 2.23, 10.25], [0.68, 13.5, 5.14], [3.17, 11.22, 11.38], [8.95, 14.03, 11.44], [2.22, 1.18, 7.71], [7.59, 8.88, 1.27], [2.95, 0.13, 0.2], [10.41, 9.79, 9.18]], "Se": [[11.75, 4.72, 5.78], [3.73, 0.52, 3.43], [5.87, 8.59, 13.34], [5.23, 14.22, 12.82], [5.6, 12.54, 4.24], [3.74, 11.32, 13.72], [2.69, 8.07, 4.2], [4.84, 6.1, 1.68], [4.91, 3.17, 6.29], [0.84, 14.63, 1.29], [5.82, 1.22, 9.19], [14.66, 4.37, 11.27], [2.44, 2.41, 9.77], [3.06, 2.51, 0.37], [14.96, 1.06, 12.37]], "Te": [[12.93, 9.46, 5.28], [6.94, 15.0, 1.64], [0.7, 4.08, 6.05], [1.84, 13.78, 8.54], [8.06, 2.03, 12.77], [11.48, 1.84, 12.61], [1.31, 4.77, 3.28], [11.47, 7.75, 7.66], [9.21, 11.44, 11.45], [5.06, 12.9, 10.38], [6.35, 5.89, 4.07], [14.44, 7.09, 5.75], [2.23, 15.0, 12.67], [7.79, 5.51, 13.21], [8.8, 3.64, 9.74], [6.7, 2.62, 1.88], [5.08, 11.03, 7.79], [13.9, 2.11, 0.78], [6.37, 11.25, 1.05], [14.02, 12.75, 3.32], [10.6, 0.53, 14.91], [12.09, 8.91, 12.0], [3.96, 8.8, 10.73], [9.05, 10.41, 7.02], [1.99, 11.23, 5.21], [10.15, 1.84, 3.46], [8.13, 12.9, 7.86], [5.34, 1.71, 12.52], [2.83, 9.38, 8.26], [5.21, 5.08, 12.13], [6.01, 5.25, 9.46], [0.49, 1.53, 2.96], [6.19, 8.56, 4.76], [9.38, 12.37, 0.72], [8.87, 14.48, 5.69], [13.88, 10.51, 0.0], [12.36, 4.2, 1.53], [11.41, 6.1, 10.0], [14.2, 11.1, 8.14], [10.47, 6.64, 14.66], [11.24, 13.07, 4.89], [9.83, 9.58, 15.02], [7.59, 7.56, 9.72], [15.07, 7.75, 9.41], [12.13, 13.0, 0.03], [0.46, 12.54, 13.84], [9.0, 6.07, 1.94], [1.29, 5.59, 0.28], [2.1, 8.25, 0.22], [14.91, 12.01, 11.16], [13.54, 6.2, 15.01], [0.56, 10.64, 2.21], [11.72, 9.15, 2.78], [14.75, 8.17, 12.1], [8.0, 5.37, 6.61], [11.75, 0.02, 9.06], [11.49, 2.75, 9.27]]}}, "density": {"method": "The volume that VASP's r²SCAN+rVV10 gave after the learned potential's quench.", "known_error": "It was about 4% under the measured density in 32 chalcogenide glasses and films.", "g_per_cm3": 5.19}, "thermal_conductivity": {"method": "Calculated by the harmonic theory of Allen and Feldman, in r²SCAN+rVV10 without spin, by our plane-wave PAW DFT code. That relaxed the cell's atoms again at its volume, to 0.003 eV/Å, and found its force constants by perturbation theory, at 300 eV and Γ. They were interpolated to 4×4×4 wavevectors. The long-ranged forces of the Born charges are left out in this cell, where the filled and empty levels at that k-point, which may be a defect's, lie within 0.5 eV, and the levels there are smeared by 0.05 eV. A mode's diffusivity sums its couplings to the others by the heat flux, and we gave that sum's delta function a Gaussian's standard deviation of 0.29 meV, which is four spacings of the lower half of the modes. The modes have Bose–Einstein statistics, and the structure is frozen at every temperature. Anharmonicity, the long free paths of sound waves, any electrons' heat and a film's interfaces are left out.", "known_error": "It usually reads low, and it failed its check on changes. For about 35 chalcogenide glasses and films at room temperature, it gave a median of about 0.75 of the measured value, and 0.6 to 1.15 for eight in ten. Most bulk selenides read about 0.7, as did Ge₂Sb₂Te₅, the best-measured film, while one laboratory's films and two Te-rich glasses mostly read high. It followed the changes among bulk Ge–Ga–Se glasses, but among like tellurides it did worse than assuming none. Other temperatures are unchecked, and many such glasses soften or crystallise below 600 K.", "cautions": ["Some of these results are doubtful; see the notes after them."], "at_300_k_w_per_m_k": 0.137, "along_x_y_and_z_at_300_k_w_per_m_k": [0.146, 0.138, 0.127], "by_temperature_w_per_m_k": {"100 K": 0.13, "150 K": 0.134, "200 K": 0.136, "250 K": 0.136, "300 K": 0.137, "400 K": 0.137, "500 K": 0.137, "600 K": 0.138}, "notes_on_the_results": {"cautions": ["In this cell, some interpolated modes away from Γ are imaginary, and are left out."]}}, "run_times": ["r²SCAN+rVV10 relaxation, perturbation theory and Allen–Feldman sums in our DFT code (102 atoms): 3,144 s on 16 vCPUs (AMD EPYC)."]}